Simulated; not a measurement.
{"subject": "A step of wet etching: the Si–H bond of SiF₃–H, attacked in water by H₂O₂ with HF, as an oxidant, with 3 further water molecules", "context": "The molecule can be a dissolved product of etching. The etchant is met in mixtures of HF and H₂O₂. Clusters and etchants are crossed systematically, so this needn't be a workable etch, and one step's rate isn't a film's etch rate.", "cluster_smiles": "F[Si:1](F)(F)[H:2]", "etchant_smiles": "[OH:3][OH:4].F", "numbered_atoms": "1 is the centre, 2 leaves it, and 3 or an atom like it attacks, and parts from 4. Protons on N, O, S and halogens are free to move, so the names are of the starting forms.", "total_charge": 0, "method": {"search": "A learned potential (OrbMol-v2), with a correction for the solvent that we fitted to DFT, searched at random for the complexes, intermediates and saddles, with protons passing directly or by way of the other molecules. It kept only paths on which the named etchant breaks the named bond, though a water may bind the centre too, and which leave the cluster's other bonds whole. So an attack by another of the molecules, on another bond or on a capping group may be faster. Most of that search ran on a quicker network that we taught to copy the potential, which then refined the lowest. All structures are closed shells, so no path by way of radicals, or of the solid's own electrons and holes, was searched.", "structures_and_vibrations": "B3LYP-D4 in PySCF, in a C-PCM continuum of water with SMD's radii (but at least 2 Å for metals), then converged the lowest candidates, followed each saddle downhill to both its ends by relaxations in short steps, and gave the vibrations, by differences of its forces. Its basis is def2-SVP on H to F, and def2-TZVP on heavier atoms without the main groups' f functions, with diffuse functions on N, chalcogens and halogens. Every structure, vibration and energy here is from DFT or beyond. ", "energies": "Final energies are single points by PySCF, in the def2-TZVPD basis with density fitting, in SMD's continuum of water at 25 °C, with SMD18's radii for Br and I and at least 2 Å for each metal. Elements past Kr have def2's scalar-relativistic core potentials, and there is no other relativity, no spin–orbit coupling and no counterpoise correction. The second continuum is C-PCM, with 1.2 times the van der Waals radii (1.32 Å for H, and at least 2.4 Å for metals) and no surface tensions. The values in a vacuum are on the same structures. There most ions with two or more negative charges don't bind their last electrons, which only the basis holds in. CCSD(T) is a composite estimate of its basis limit in a vacuum, with ωB97M-V's solvation energy added: Hartree–Fock in quadruple zeta, MP2's correlation extrapolated from triple and quadruple zeta (both by PySCF), and Psi4's DLPNO-CCSD(T) less its local MP2 in triple zeta, with its normal cut-offs, but for a tight one on pairs and looser ones on triples. The bases are jun-cc-pV(n+d)Z for H, B to F and Al to Cl, cc-pwCVnZ for the d block, and aug-cc-pwCVnZ less its highest diffuse shell for the heavier p block, with core potentials from Cu on. The d block's outer cores and the heavier p block's d shells are correlated, and other cores are frozen. On 14 small reactions of ours, the local approximation was 0.014 eV (0.6% of their mean size) from canonical CCSD(T) on average, and at most 0.04 eV (3%), and bound every complex a little too weakly.", "charges_and_bond_orders": "Charges, Wiberg's bond orders (both in intrinsic atomic orbitals) and frontier levels are ωB97M-V's in SMD. Atoms are numbered by their lines in that point's own structure, and angles are in degrees.", "free_energies": "A free energy adds to each method's energy the zero-point and thermal terms of a rigid rotor and harmonic oscillator, with Grimme's free-rotor entropy for soft modes, at 1 mol/L. Each state is the lowest arrangement that was found for it, with no symmetry number or entropy of conformers, so values are for one bond. Changes of conformer and of hydrogen bonds, the moves of protons away from an intermediate's centre or within the reactants' and products' complexes, and a metal's uptake of water are all taken to be fast.", "barriers_and_rates": "The barrier is the largest rise in free energy along the path, from the separate reactants, their complex, or any intermediate that is reached before that rise's top. B3LYP-D4, with estimated thermal terms, judges which minima off the path are so reached. But where such a minimum seemed deep enough to raise the barrier, and its way in lay within about 30 kJ/mol of that top, ωB97M-V at 25 °C settles it for all methods. Every method's barrier is along the path that is lowest by ωB97M-V, which needn't be its own lowest. Rates are Eyring's, with no tunnelling or recrossing. The continuum is that of pure water at 25 °C at every temperature, which is a rough stand-in for a hot or concentrated bath, and its own entropy is counted in the energy. Bringing molecules together costs a gas's entropy here, so a barrier from the separate reactants probably grows too fast with temperature, by roughly 15 kJ/mol in 100 K, and these rates give no reliable activation energy."}, "known_errors": "These calculations missed their check against measurements, in every method. On 31 measured rates of molecules in water, ωB97M-V's barriers are 13 kJ/mol (17%) off on average, which is over a hundredfold in rate. It orders 49 of 53 clearly different pairs of molecules' rates rightly, but its differences are about as far off as the measured ones are large. Against 19 etch rates of Si, Ge and their compounds, each taken as one site's barrier, it's 27 kJ/mol (30%) off, and orders only 16 of 21 clear pairs rightly, so it doesn't predict selectivities. Its 22 activation energies are 30 kJ/mol (51%) too low on average. No molecule tested an oxidation, fluoride's attack on Si, or any bond of Si or Ge but Si–O, and nothing tested HfO₂, ZrO₂, a low-k film or any III–V compound but AlN. For Si–Si and Si–H bonds, ωB97M-V's barriers are 4 kJ/mol (5%) off on average against five etch rates of silicon, in baths with no oxidant. In our oxidations by peroxides, ωB97M-V is on average 14 kJ/mol (about 12% of the barrier) above CCSD(T) at 100 highest saddles whose O–O is over 1.7 Å, by up to 49, but on average level with it at 292 shorter ones. So a barrier with a long O–O is probably too high, and its choice between two mechanisms with unlike O–O lengths is unreliable. The products' complex is the lowest oxidised form that was found, which may lie further steps beyond the last saddle. In our own tests, three new searches in place of the one, with an earlier and less thorough way of following them up, moved 102 barriers by 4 kJ/mol (6%) on average, 13 of them by over 10, and by at most 26. Converging and vibrating the structures again in a triple-zeta basis on every atom moved 21 smaller cases' barriers by 1.2 kJ/mol (1.4%) on average, and by at most 4. The forces leave out the grid's response. Adding it, on a finer grid, moved 34 structures' free energies by 0.3 kJ/mol on average (0.4% of a typical barrier), and by at most 3.", "separate_reactants": {"about": "The zero of every level is the cluster alone at 1 mol/L, and the etchant together with its waters at 1 mol/L, each in the continuum. That leaves out the coming together of HF and H₂O₂ from a dilute bath, whose free energy is +10 kJ/mol by ωB97M-V at 1 mol/L, from three waters round each.", "cluster": {"centre": "Si2", "centre's_charge": 1.9, "centre's_neighbours": [{"atoms": "Si2–H5", "group": "H, which leaves", "length_ang": 1.453, "bond_order": 0.87, "charge": -0.18}, {"atoms": "Si2–F1", "group": "F", "length_ang": 1.59, "bond_order": 0.66, "charge": -0.57, "hydrogen_bonds_accepted": 0, "angle_from_the_leaving_atom": 112}, {"atoms": "Si2–F3", "group": "F", "length_ang": 1.59, "bond_order": 0.66, "charge": -0.57, "hydrogen_bonds_accepted": 0, "angle_from_the_leaving_atom": 112}, {"atoms": "Si2–F4", "group": "F", "length_ang": 1.59, "bond_order": 0.66, "charge": -0.57, "hydrogen_bonds_accepted": 0, "angle_from_the_leaving_atom": 112}], "highest_filled_eV": -13.462, "lowest_empty_eV": 1.014}, "etchant_with_its_waters": {"molecules": "H₂O₂ + HF + 3 H₂O", "highest_filled_eV": -10.851}}, "mechanism": "oxidation in several steps", "lowest_path_found": [{"point": "the reactants' complex", "molecules": "SiHF₃ + H₂O₂ + HF + 3 H₂O", "free_energy_at_25_C_kJ_per_mol": {"ωB97M-V": 23.8, "PBE0-D3(BJ)": 28.4, "r²SCAN-D4": 22.8, "LC-ωPBE-D3(BJ)": 27.5, "CCSD(T)": 29.0, "ωB97M-V in C-PCM": 25.6}, "energy_without_thermal_terms_by_ωB97M-V_kJ_per_mol": -21.1, "centre": "Si2", "centre's_charge": 1.83, "centre's_neighbours": [{"atoms": "Si2–H5", "group": "H, which leaves", "length_ang": 1.446, "bond_order": 0.86, "charge": -0.18}, {"atoms": "Si2–F1", "group": "F", "length_ang": 1.593, "bond_order": 0.65, "charge": -0.57, "hydrogen_bonds_accepted": 0, "angle_from_the_leaving_atom": 121}, {"atoms": "Si2–F3", "group": "F", "length_ang": 1.605, "bond_order": 0.63, "charge": -0.58, "hydrogen_bonds_accepted": 0, "angle_from_the_leaving_atom": 109}, {"atoms": "Si2–F4", "group": "F", "length_ang": 1.602, "bond_order": 0.64, "charge": -0.58, "hydrogen_bonds_accepted": 0, "angle_from_the_leaving_atom": 112}]}, {"point": "saddle 1", "what": "Between the two ends of its descents, Si2–O6 forms and H12 moves from O6 to O11.", "unstable_mode_per_cm": "93i", "that_mode_mostly_changes": ["O11–H12", "Si2–O6", "O6–H12"], "free_energy_at_25_C_kJ_per_mol": {"ωB97M-V": 36.6, "PBE0-D3(BJ)": 37.0, "r²SCAN-D4": 31.8, "LC-ωPBE-D3(BJ)": 36.6, "CCSD(T)": 41.8, "ωB97M-V in C-PCM": 40.2}, "energy_without_thermal_terms_by_ωB97M-V_kJ_per_mol": -9.9, "centre": "Si2", "centre's_charge": 1.8, "centre's_neighbours": [{"atoms": "Si2–H5", "group": "H, which leaves", "length_ang": 1.456, "bond_order": 0.85, "charge": -0.21}, {"atoms": "Si2–F1", "group": "F", "length_ang": 1.614, "bond_order": 0.62, "charge": -0.58, "hydrogen_bonds_accepted": 0, "angle_from_the_leaving_atom": 122}, {"atoms": "Si2–F3", "group": "F", "length_ang": 1.611, "bond_order": 0.63, "charge": -0.58, "hydrogen_bonds_accepted": 0, "angle_from_the_leaving_atom": 119}, {"atoms": "Si2–F4", "group": "F", "length_ang": 1.64, "bond_order": 0.58, "charge": -0.61, "hydrogen_bonds_accepted": 0, "angle_from_the_leaving_atom": 99}, {"atoms": "Si2–O6", "group": "OH(O)", "length_ang": 2.105, "bond_order": 0.28, "charge": -0.37, "hydrogen_bonds_accepted": 1, "angle_from_the_leaving_atom": 82}], "other_changing_bonds": [{"atoms": "O6–H12", "length_ang": 1.108, "bond_order": 0.53}, {"atoms": "O11–H12", "length_ang": 1.342, "bond_order": 0.3}]}, {"point": "intermediate 1", "what": "an adduct", "molecules": "SiH₂O₂F₃⁻ + HF + H₃O⁺ + 2 H₂O", "free_energy_at_25_C_kJ_per_mol": {"ωB97M-V": 24.7, "PBE0-D3(BJ)": 21.8, "r²SCAN-D4": 15.6, "LC-ωPBE-D3(BJ)": 24.2, "CCSD(T)": 33.9, "ωB97M-V in C-PCM": 33.3}, "energy_without_thermal_terms_by_ωB97M-V_kJ_per_mol": -26.5, "centre": "Si2", "centre's_charge": 1.79, "centre's_neighbours": [{"atoms": "Si2–H5", "group": "H, which leaves", "length_ang": 1.476, "bond_order": 0.81, "charge": -0.24}, {"atoms": "Si2–F1", "group": "F", "length_ang": 1.678, "bond_order": 0.53, "charge": -0.64, "hydrogen_bonds_accepted": 0, "angle_from_the_leaving_atom": 92}, {"atoms": "Si2–F3", "group": "F", "length_ang": 1.645, "bond_order": 0.58, "charge": -0.58, "hydrogen_bonds_accepted": 1, "angle_from_the_leaving_atom": 124}, {"atoms": "Si2–F4", "group": "F", "length_ang": 1.632, "bond_order": 0.6, "charge": -0.6, "hydrogen_bonds_accepted": 0, "angle_from_the_leaving_atom": 126}, {"atoms": "Si2–O7", "group": "O(O)", "length_ang": 1.812, "bond_order": 0.49, "charge": -0.49, "hydrogen_bonds_accepted": 1, "angle_from_the_leaving_atom": 82}]}, {"point": "saddle 2", "what": "Between the two ends of its descents, H5–O7 forms, Si2–H5 breaks and O6–O7 breaks.", "unstable_mode_per_cm": "595i", "that_mode_mostly_changes": ["H5–O7", "O6–O7"], "free_energy_at_25_C_kJ_per_mol": {"ωB97M-V": 80.2, "PBE0-D3(BJ)": 62.8, "r²SCAN-D4": 30.0, "LC-ωPBE-D3(BJ)": 96.5, "CCSD(T)": 81.5, "ωB97M-V in C-PCM": 85.3}, "energy_without_thermal_terms_by_ωB97M-V_kJ_per_mol": 35.4, "centre": "Si2", "centre's_charge": 1.87, "centre's_neighbours": [{"atoms": "Si2–H5", "group": "H, which leaves", "length_ang": 1.551, "bond_order": 0.56, "charge": -0.17}, {"atoms": "Si2–F1", "group": "F", "length_ang": 1.624, "bond_order": 0.6, "charge": -0.6, "hydrogen_bonds_accepted": 0, "angle_from_the_leaving_atom": 96}, {"atoms": "Si2–F3", "group": "F", "length_ang": 1.651, "bond_order": 0.56, "charge": -0.59, "hydrogen_bonds_accepted": 1, "angle_from_the_leaving_atom": 162}, {"atoms": "Si2–F4", "group": "F", "length_ang": 1.625, "bond_order": 0.59, "charge": -0.6, "hydrogen_bonds_accepted": 0, "angle_from_the_leaving_atom": 95}, {"atoms": "Si2–O7", "group": "O(O)", "length_ang": 1.693, "bond_order": 0.69, "charge": -0.53, "hydrogen_bonds_accepted": 0, "angle_from_the_leaving_atom": 65}], "other_changing_bonds": [{"atoms": "H5–O7", "length_ang": 1.751, "bond_order": 0.21}, {"atoms": "O6–O7", "length_ang": 1.668, "bond_order": 0.69}], "other_imaginary_modes_counted_as_real_per_cm": ["10i"]}, {"point": "the products' complex", "molecules": "SiH₄O₂F₄ + 3 H₂O", "free_energy_at_25_C_kJ_per_mol": {"ωB97M-V": -480.2, "PBE0-D3(BJ)": -464.1, "r²SCAN-D4": -477.3, "LC-ωPBE-D3(BJ)": -480.2, "CCSD(T)": -484.5, "ωB97M-V in C-PCM": -470.8}, "energy_without_thermal_terms_by_ωB97M-V_kJ_per_mol": -543.6, "centre": "Si2", "centre's_charge": 2.01, "centre's_neighbours": [{"atoms": "Si2–H5", "group": "H(O), which leaves", "length_ang": 2.552, "bond_order": 0, "charge": 0.4}, {"atoms": "Si2–F1", "group": "F", "length_ang": 1.671, "bond_order": 0.54, "charge": -0.64, "hydrogen_bonds_accepted": 0}, {"atoms": "Si2–F3", "group": "F", "length_ang": 1.671, "bond_order": 0.53, "charge": -0.64, "hydrogen_bonds_accepted": 0}, {"atoms": "Si2–F4", "group": "F", "length_ang": 1.669, "bond_order": 0.54, "charge": -0.64, "hydrogen_bonds_accepted": 0}, {"atoms": "Si2–O7", "group": "OH₂", "length_ang": 1.901, "bond_order": 0.39, "charge": -0.7, "hydrogen_bonds_accepted": 0}, {"atoms": "Si2–F8", "group": "F", "length_ang": 1.675, "bond_order": 0.52, "charge": -0.64, "hydrogen_bonds_accepted": 0}, {"atoms": "Si2–O9", "group": "OH₂", "length_ang": 1.861, "bond_order": 0.42, "charge": -0.71, "hydrogen_bonds_accepted": 0}], "imaginary_modes_counted_as_real_per_cm": ["19i"]}], "barrier": {"at_25_C_kJ_per_mol": {"ωB97M-V": 80.2, "PBE0-D3(BJ)": 62.8, "r²SCAN-D4": 33.2, "LC-ωPBE-D3(BJ)": 96.5, "CCSD(T)": 81.5, "ωB97M-V in C-PCM": 85.3}, "range_over_the_methods_kJ_per_mol": 63.3, "that_range_as_percent_of_ωB97M-V's_barrier": 79, "by_ωB97M-V_it_runs": "from the separate reactants to saddle 2", "its_parts_by_ωB97M-V_kJ_per_mol": {"energy_in_a_vacuum": 49.5, "the_continuum": -14.0, "zero_point_energy": -2.3, "thermal_enthalpy": 1.2, "minus_T_times_entropy": 45.9}, "the_same_rise_by_the_structures'_B3LYP-D4_kJ_per_mol": 59.2}, "rates": [{"celsius": 25, "barrier_by_ωB97M-V_kJ_per_mol": 80.2, "log10_of_the_rate_per_second_with_1_mol_per_L_of_etchant_with_its_parts_together": {"ωB97M-V": -1.3, "PBE0-D3(BJ)": 1.8, "r²SCAN-D4": 7.0, "LC-ωPBE-D3(BJ)": -4.1, "CCSD(T)": -1.5, "ωB97M-V in C-PCM": -2.1}}, {"celsius": 80, "barrier_by_ωB97M-V_kJ_per_mol": 89.4, "log10_of_the_rate_per_second_with_1_mol_per_L_of_etchant_with_its_parts_together": {"ωB97M-V": -0.4, "PBE0-D3(BJ)": 2.2, "r²SCAN-D4": 6.8, "LC-ωPBE-D3(BJ)": -2.8, "CCSD(T)": -0.5, "ωB97M-V in C-PCM": -1.1}}], "other_minima": [{"point": "intermediate 2", "what": "an adduct", "molecules": "SiHF₄⁻ + H₂O₂ + H₃O⁺ + 2 H₂O", "free_energy_at_25_C_kJ_per_mol": {"ωB97M-V": 1.6, "PBE0-D3(BJ)": 3.2, "r²SCAN-D4": -1.5, "LC-ωPBE-D3(BJ)": 3.7, "CCSD(T)": 10.7, "ωB97M-V in C-PCM": 19.1}, "energy_without_thermal_terms_by_ωB97M-V_kJ_per_mol": -60.2, "centre": "Si2", "centre's_charge": 1.8, "centre's_neighbours": [{"atoms": "Si2–H5", "group": "H, which leaves", "length_ang": 1.469, "bond_order": 0.84, "charge": -0.23}, {"atoms": "Si2–F1", "group": "F", "length_ang": 1.687, "bond_order": 0.52, "charge": -0.65, "hydrogen_bonds_accepted": 0, "angle_from_the_leaving_atom": 92}, {"atoms": "Si2–F3", "group": "F", "length_ang": 1.724, "bond_order": 0.48, "charge": -0.62, "hydrogen_bonds_accepted": 1, "angle_from_the_leaving_atom": 90}, {"atoms": "Si2–F4", "group": "F", "length_ang": 1.653, "bond_order": 0.57, "charge": -0.58, "hydrogen_bonds_accepted": 1, "angle_from_the_leaving_atom": 122}, {"atoms": "Si2–F8", "group": "F", "length_ang": 1.65, "bond_order": 0.58, "charge": -0.58, "hydrogen_bonds_accepted": 1, "angle_from_the_leaving_atom": 122}]}], "net_reaction": {"about": "That bond's reaction with the neutral reagent, between separate molecules in the continuum with no explicit water, each at 1 mol/L but for water, which is pure. The path's own products may differ from these, as by taking up water. Against eight measured equilibria, ωB97M-V's net reactions are 28 kJ/mol (109%) too favourable for the four in which HF replaces a borate's OH, and 6 (47%) off on average for the rest.", "smiles": "F[SiH](F)F + OO >> O + O[Si](F)(F)F", "free_energy_at_25_C_kJ_per_mol": {"ωB97M-V": -442.5, "PBE0-D3(BJ)": -437.4, "r²SCAN-D4": -442.3, "LC-ωPBE-D3(BJ)": -442.9, "CCSD(T)": -455.8, "ωB97M-V in C-PCM": -440.4}, "energy_without_thermal_terms_by_ωB97M-V_kJ_per_mol": -458.6}, "other_saddles_or_held_points": {"about": "These are the structures' own B3LYP-D4 energies, with no thermal terms, above the reactants' complex. None is on the paths above.", "list": [{"between": ["the reactants' complex", "intermediate 2"], "is_a_saddle": true, "energy_kJ_per_mol": 2.2, "changing_bonds_ang": ["Si–F 2.36", "F–H 1.12", "O–H 1.23"]}, {"between": ["an adduct", "an adduct"], "is_a_saddle": true, "energy_kJ_per_mol": 12.3, "changing_bonds_ang": ["Si–F 2.18", "F–H 1.08", "O–H 1.28"]}, {"between": ["intermediate 2", "an adduct"], "is_a_saddle": true, "energy_kJ_per_mol": 30.9, "changing_bonds_ang": ["Si–O 1.91", "O–H 1.51", "O–H 1.24", "O–H 1.04", "O–H 1.18"]}, {"between": ["the products' complex", "an adduct"], "is_a_saddle": true, "energy_kJ_per_mol": 48.5, "changing_bonds_ang": ["Si–H 1.55", "H–O 1.83", "O–O 1.64", "O–H 1.06", "O–H 1.45"]}, {"between": ["the products' complex", "intermediate 2"], "is_a_saddle": true, "energy_kJ_per_mol": 51.6, "changing_bonds_ang": ["Si–H 1.59", "Si–O 1.87", "H–O 1.69", "O–O 1.73", "O–H 1.06", "O–H 1.36", "O–H 1.10", "O–H 1.45"]}]}, "starts_in_the_search": 7897, "series": ["Si–H, with F or SiH₃ on the centre, in which what changes is the number of SiH₃ groups on the centre", "Si–H, with F or GeH₃ on the centre, in which what changes is the number of GeH₃ groups on the centre", "Si–H, with H or F on the centre, in which what changes is the number of F groups on the centre", "Si–H, with OH or F on the centre, in which what changes is the number of F groups on the centre", "SiF₃–H with each etchant"], "structures_ang": {"the separate cluster": ["F 0.373 0.814 1.287", "Si -0.049 0.029 -0.030", "F 1.242 -0.058 -0.954", "F -0.407 -1.457 0.408", "H -1.159 0.673 -0.711"], "the reactants' complex": ["F 0.583 -0.766 1.370", "Si 1.206 -1.794 0.326", "F 0.808 -3.242 0.894", "F 2.790 -1.756 0.567", "H 0.870 -1.721 -1.078", "O 2.043 1.784 -0.039", "O 1.873 0.566 -0.786", "F -0.135 1.150 -2.453", "O -1.626 -1.796 -0.101", "O -0.315 1.999 1.359", "O -1.699 0.846 -0.696", "H 1.219 1.837 0.511", "H 1.215 0.813 -1.484", "H -0.861 1.011 -1.680", "H -1.928 -2.390 -0.806", "H -2.147 -2.048 0.677", "H -0.324 1.459 2.166", "H -0.561 2.894 1.645", "H -1.280 1.277 0.091", "H -1.731 -0.124 -0.481"], "saddle 1": ["F 0.015 -1.833 -2.158", "Si -0.257 -2.236 -0.619", "F 0.848 -1.636 0.387", "F 0.352 -3.755 -0.713", "H -1.587 -2.550 -0.116", "O -1.048 -0.285 -0.627", "O -1.608 0.104 0.636", "F -3.064 -0.113 -2.197", "O 0.415 0.567 2.359", "O 2.192 1.711 0.574", "O 0.384 1.568 -1.349", "H -0.394 0.546 -0.957", "H -0.817 0.238 1.233", "H -2.301 -0.176 -1.608", "H 0.751 -0.247 2.768", "H 0.122 1.122 3.099", "H 2.428 2.610 0.847", "H 1.636 1.352 1.305", "H 1.120 1.670 -0.673", "H 0.813 1.343 -2.190"], "intermediate 1": ["F -3.415 -1.138 1.984", "Si -2.084 -0.224 1.526", "F -2.188 -0.747 -0.030", "F -2.899 1.179 1.701", "H -1.232 -0.856 2.551", "O -0.596 1.617 0.076", "O -0.550 0.672 1.166", "F 1.751 0.293 1.889", "O -0.393 -1.531 -2.058", "O 1.006 0.585 -1.739", "O 3.127 -0.005 -0.455", "H -0.392 2.465 0.513", "H 0.806 0.440 1.590", "H 2.776 0.024 0.461", "H -1.104 -1.378 -1.405", "H -0.841 -1.592 -2.917", "H 0.480 -0.279 -1.936", "H 0.448 1.077 -1.059", "H 1.887 0.321 -1.265", "H 3.413 -0.922 -0.594"], "saddle 2": ["F 0.915 -0.469 3.112", "Si 1.674 0.086 1.789", "F 0.319 0.725 1.094", "F 2.347 1.531 2.110", "H 2.982 -0.720 2.002", "O 1.203 -1.075 -0.895", "O 2.107 -0.920 0.498", "F -1.922 1.430 -1.983", "O 0.842 1.214 -1.976", "O -2.243 0.367 0.204", "O -1.004 -2.107 -0.134", "H 0.302 -1.478 -0.586", "H -1.476 0.632 0.751", "H -0.124 1.372 -2.032", "H 1.189 1.949 -1.446", "H 1.049 -0.123 -1.265", "H -2.103 1.015 -1.092", "H -3.041 0.610 0.701", "H -1.379 -2.677 -0.823", "H -1.637 -1.362 -0.030"], "the products' complex": ["F 1.161 2.917 1.188", "Si 0.984 1.607 0.166", "F -0.541 2.081 -0.326", "F 1.744 2.367 -1.111", "H -0.742 0.148 1.350", "O -1.983 -0.704 0.963", "O 0.096 0.690 1.574", "F 2.391 0.888 0.720", "O 0.752 0.087 -0.883", "O 1.462 -2.245 0.070", "O -1.710 -0.455 -1.784", "H -2.809 -0.313 1.289", "H 0.674 0.126 2.114", "H -2.195 0.258 -2.231", "H -0.153 -0.065 -1.274", "H 1.064 -0.794 -0.502", "H 1.214 -2.319 1.006", "H 2.422 -2.389 0.058", "H -1.793 -1.229 -2.365", "H -2.038 -0.657 -0.019"], "intermediate 2": ["F -0.493 0.483 -3.125", "Si 0.838 0.697 -2.112", "F 2.162 0.887 -1.024", "F 0.779 -0.901 -1.693", "H 1.673 1.189 -3.216", "O -0.909 -2.175 0.073", "O -2.191 -1.652 -0.320", "F -0.046 1.706 -1.151", "O -1.881 0.903 0.762", "O -0.197 -0.566 2.062", "O 2.117 0.325 1.620", "H -0.310 -1.862 -0.641", "H -0.361 -1.321 1.420", "H -2.185 -0.734 0.050", "H -1.377 1.415 0.100", "H -2.565 1.492 1.116", "H -0.836 0.141 1.719", "H 2.810 -0.326 1.816", "H 2.193 0.516 0.656", "H 0.777 -0.216 1.888"]}, "run_times": ["search by a learned potential (OrbMol-v2) plus a model of solvation, 2 runs (15 to 20 atoms): 381 to 1,218 s each on 16 vCPUs (AMD EPYC).", "convergence of saddles, with the descents to their ends, by B3LYP-D4 in C-PCM water, in PySCF, 8 runs (20 atoms): 274 to 1,142 s each on 8 vCPUs (AMD EPYC, Intel Xeon).", "relaxation of the lowest candidates by B3LYP-D4 in C-PCM water, in PySCF, 6 runs (20 atoms): 55 to 326 s each on 8 vCPUs (AMD EPYC, Intel Xeon).", "vibrations by B3LYP-D4 in C-PCM water, in PySCF, 6 runs (20 atoms): 280 to 510 s each on 16 vCPUs (AMD EPYC, Intel Xeon).", "def2-TZVPD single points in PySCF, in four functionals in SMD water, and in ωB97M-V also in C-PCM and a vacuum, 15 runs (3 to 20 atoms): 18 to 653 s each on 4 vCPUs (AMD EPYC, Intel Xeon).", "search by a learned potential (OrbMol-v2) plus a model of solvation, 4 runs (3 to 6 atoms): 10 to 93 s each on 4 vCPUs (AMD EPYC).", "relaxation of the lowest candidates by B3LYP-D4 in C-PCM water, in PySCF, 5 runs (3 to 15 atoms): 16 to 128 s each on 4 vCPUs (AMD EPYC).", "vibrations by B3LYP-D4 in C-PCM water, in PySCF, 5 runs (3 to 15 atoms): 7 to 336 s each on 4 vCPUs (AMD EPYC)."]}